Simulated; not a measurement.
{"formula": "MgHgSe2", "space_group": "P3m1", "property": "orbital make-up of the electronic states", "method": {"name": "r²SCAN+rVV10, with Löwdin's projections of the states", "program": "our DFT code", "known_error": "In our tests on 61 crystals, our DFT code and VASP agreed within 0.05 eV on a centre and 1 point on a share nine times in ten, but another choice of orbitals often changes a share by 10 to 60% of itself, and typically moves a centre by 0.1 eV, or by 0.3 for an early metal's d and 0.7 for a metal's p."}, "notes": ["Our DFT code projects the states on free atoms' orbitals, made orthogonal by Löwdin's method, and our own script averages over energy, so counts and shares are approximate.", "A shell's centre is the mean energy of the middle 80% of its filled states, over all its element's atoms, and its marks are the means around their 10% and 90% points. Its count includes its share of the bonds, so a formally empty shell has one too.", "Energies are from the valence-band top, and states are counted down to −17 eV. A shell may have gaps between its marks, so its centre is a mean and needn't be a level. Weight in a distant band can pull a mark far out, and the centre too.", "The shares of the highest filled and the lowest empty state are means over any states that are degenerate with them. Those within 0.3 eV can differ, since a flatter band nearby can outweigh that state.", "These states are calculated without spin–orbit coupling, which would split Hg 5d and Se 4p.", "The remaining notes are on the crystal's structure and ground state.", "Without spin–orbit coupling, a narrow gap in r²SCAN+rVV10 of a compound of Sb, Te, Hg or Tl can be too wide as well as too narrow."], "caution": "Some of these results are doubtful; see the notes after them.", "structure": {"cell": {"a": 4.279, "c": 6.94}, "sites": [["Mg", "1a", 0, 0, 0], ["Hg", "1b", "1/3", "2/3", 0.4892], ["Se", "1a", 0, 0, 0.6283], ["Se", "1b", "1/3", "2/3", 0.106]], "relaxed_in": "r²SCAN+rVV10", "starting_structure": "a calculated one from the Open Quantum Materials Database"}, "values": {"filled_shells": {"Hg 5d": {"electrons_per_atom": 10.0, "centre_eV": -6.37, "lower_mark_eV": -6.7, "upper_mark_eV": -5.1}, "Se 4p": {"electrons_per_atom": 5.2, "centre_eV": -2.23, "lower_mark_eV": -5.0, "upper_mark_eV": -0.8}}, "shares_within_0.3_eV_of_the_valence_band_top_percent": {"Se 4p": 87, "Hg 5d": 10, "the rest": 3}, "shares_within_0.3_eV_of_the_conduction_band_bottom_percent": {"Se 4p": 23, "Hg 5d": 1, "the rest": 76}, "shares_of_the_highest_filled_state_percent": {"Se 4p": 88, "Hg 5d": 11, "the rest": 2}, "shares_of_the_lowest_empty_state_percent": {"Se 4p": 15, "Hg 5d": 1, "the rest": 85}}, "ground_state": {"method": "r²SCAN+rVV10", "program": "our DFT code", "energy_above_hull_meV_per_atom": 38, "magnetic_order": "none"}, "notes_on_the_results": {"notes": ["At the conduction-band bottom the band is so light that few k-points lie near it, so the shares within 0.3 eV of it may be off by 10 points.", "The rest of the states lies in shells that aren't named, such as most elements' outer s, or in no orbital, as between the atoms. At the conduction-band bottom it is so large that the named shells are a poor description. Most metals' empty p shells aren't projected on, so their neighbours' counts and shares take in part of that weight."]}, "run_times": {"this_property": ["Our DFT code, r²SCAN+rVV10 single point with density of states (4 atoms, 320 k-points, 1,800-point k-mesh for the density of states): 25 s on 4 vCPUs (AMD EPYC)."]}}